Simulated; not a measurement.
{"formula": "Ca2CeMoO6", "space_group": "P2_1/c", "property": "relaxed structure and formation energy", "method": {"name": "r²SCAN+U (U = 1 eV on Ce and 2.7 eV on Mo)", "program": "dft", "known_error": "On oxides and halides of Ce and uranium in our tests, it missed measured formation enthalpies by 0.04 eV per atom on average."}, "notes": ["A learned potential took the relaxation's first steps, and DFT finished it. No distortion of lower symmetry was looked for, except any that an order of spins or orbitals brings, so the crystal may be unstable against one.", "The hull is built from a list of measured and predicted phases of these elements, in the same method. Most of those were relaxed by a learned potential and then loosely by DFT, which in a few left the potential's cell as it was.", "The energies of the metals with a U, and of O₂, F₂ and Cl₂, each have a shift that is fitted to measured formation enthalpies.", "A label such as O1 counts that element's sites, in the structure's order.", "The formation energy is relative to fcc Ca, Ce's fitted energy, Mo's fitted energy and O₂'s fitted energy.", "Our list of phases has no other structure of this formula, so none was compared.", "The gap in r²SCAN+U may be too narrow, but a U on Mo or W can also open a gap in a crystal that is really a metal.", "r²SCAN+U can choose the wrong magnetic order, or give one to a crystal that really has none."], "caution": "Some of these results are doubtful; see the notes after them.", "structure": {"cell": {"a": 5.637, "b": 5.853, "c": 9.88, "beta": 124.82}, "sites": [["Ca", "4e", 0.228, 0.0545, 0.7468], ["Ce", "2a", 0, 0, 0], ["Mo", "2d", 0.5, 0, 0.5], ["O", "4e", 0.1415, 0.1944, 0.4395], ["O", "4e", 0.2525, 0.7155, 0.4318], ["O", "4e", 0.3845, 0.0516, 0.2669]], "relaxed_in": "r²SCAN+U (U = 1 eV on Ce and 2.7 eV on Mo)", "before_relaxation": {"source": "a calculated one from the Alexandria database", "space_group": "P2_1/c", "cell": {"a": 5.701, "b": 5.902, "c": 9.987, "beta": 124.72}, "sites": [["Ca", "4e", 0.2291, 0.052, 0.7468], ["Ce", "2a", 0, 0, 0], ["Mo", "2d", 0.5, 0, 0.5], ["O", "4e", 0.14, 0.1958, 0.4391], ["O", "4e", 0.2503, 0.7138, 0.4321], ["O", "4e", 0.3823, 0.0521, 0.2651]]}}, "values": {"formation_energy_eV_per_atom": -3.044, "energy_above_hull_meV_per_atom": 63, "band_gap_eV": 0.92, "gap_is_direct": false, "least_direct_gap_eV": 1.01, "density_g_per_cm3": 5.12, "volume_Å3_per_atom": 13.38, "magnetic_order": "ferromagnetic", "kind_of_order_is_decided_in_this_method": true, "net_moment_μB_per_formula_unit": 2.0, "dimensions_of_bonding": 3, "is_polar": false, "nearest_neighbours_Å": {"Mo–O": 2.02, "Ce–O": 2.18, "Ca–O": 2.34}, "neighbours": {"Ca": "8 O at 2.34 to 2.99 Å [1 more O at 3.43 Å]", "Ce": "6 O (2 at 2.18, 2 at 2.27 and 2 at 2.28 Å) [CeO₆ octahedron, angles 86 to 94°]", "Mo": "6 O (2 at 2.02, 2 at 2.03 and 2 at 2.09 Å) [MoO₆ octahedron]", "O1": "1 Mo at 2.09 Å, 1 Ce at 2.18 Å and 3 Ca (1 at 2.34, 1 at 2.66 and 1 at 2.90 Å)", "O2": "1 Mo at 2.02 Å, 1 Ce at 2.27 Å and 3 Ca (1 at 2.36, 1 at 2.61 and 1 at 2.99 Å)", "O3": "1 Mo at 2.03 Å, 1 Ce at 2.28 Å and 2 Ca at 2.35 and 2.44 Å"}, "shortest_distances_of_other_pairs_Å": {"Ca–Ce": 3.29, "Ca–Mo": 3.32, "Ca–Ca": 3.92}, "lowest_mixture_of_other_formulas": [{"formula": "CaMoO3", "space_group": "P2_1/c", "share_of_atoms": 0.5, "formation_energy_eV_per_atom": -2.637, "structure_is_from": "the Materials Project"}, {"formula": "CeO2", "space_group": "Fm-3m", "share_of_atoms": 0.3, "formation_energy_eV_per_atom": -3.768, "structure_is_from": "the Materials Project"}, {"formula": "CaO", "space_group": "Fm-3m", "share_of_atoms": 0.2, "formation_energy_eV_per_atom": -3.293, "structure_is_from": "the Materials Project"}], "energy_above_that_mixture_meV_per_atom": 63}, "notes_on_the_results": {"notes": ["Through its 8 O, Ca shares faces with 1 Ce and 1 Mo, edges with 4 Ca, 2 Ce and 2 Mo, and corners with 6 Ca, 1 Ce and 1 Mo. Through its 6 O, Ce shares faces with 2 Ca, edges with 4 Ca, and corners with 2 Ca and 6 Mo. Through its 6 O, Mo shares faces with 2 Ca, edges with 4 Ca, and corners with 2 Ca and 6 Ce.", "Occupations of the f and d shells' natural orbitals, out of 1 for each spin, with U = 1 eV on Ce and 2.7 eV on Mo: Ce, majority 0.16, 0.12, 0.10, 0.06, 0.05, 0.03, 0.00 and minority 0.12, 0.09 × 2, 0.04, 0.03 × 2, 0.00; Mo, majority 0.96 × 2, 0.38, 0.34, 0.28 and minority 0.34, 0.32, 0.21, 0.17, 0.16.", "The electrons with a U may settle in several states, and this is the lowest that a search found in this cell.", "The band gap is indirect, from the zone-boundary point k = (0.5, 0.5, −0.5) to the zone-boundary point k = (0.5, 0, −1). Both edges of the gap belong to the majority spin. The least direct gap within one spin lies at the zone-boundary point k = (0.5, 0.5, −0.5). Here k is in the reciprocal axes of the conventional cell."]}, "run_times": {"relaxation_and_ground_state": ["The learned potential PET-MAD, first guess at the structure, which DFT may not use (20 atoms): 16 s on 4 vCPUs (AMD EPYC).", "r²SCAN+U single point, 8 runs (20 atoms): from 41 s (24 k-points, spin-polarised, light settings) to 9.5 min (36 k-points, spin-polarised) on 4 vCPUs (Intel Xeon), summing to 19 min.", "r²SCAN+U single point, 18 runs: from 25 s (20 atoms, 60 k-points, spin-polarised, light settings) to 3.9 min (80 atoms, 24 k-points, spin-polarised, light settings) on 16 vCPUs, summing to 24 min.", "r²SCAN+U single point (80 atoms, 48 k-points, spin-polarised): 10 min on 32 vCPUs (Intel Xeon).", "r²SCAN+U search for the lowest filling of the orbitals, 2 runs (20 atoms, 12 k-points, spin-polarised, light settings): 37 s to 3.1 min each on 4 vCPUs (Intel Xeon).", "r²SCAN+U relaxation, 2 runs (20 atoms, 72 k-points): 2.4 min (spin-polarised, 7 steps) and 3.1 min (13 steps) on 16 vCPUs (Intel Xeon).", "r²SCAN+U single point with band energies, 2 runs (20 atoms, 192 k-points, spin-polarised): 99 s (bands at 35 k-points) and 1.7 min (bands at 160 k-points) on 16 vCPUs (Intel Xeon).", "Together these used 16 vCPU-hours."]}}